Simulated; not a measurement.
{"formula": "LiCrW2O8", "space_group": "C2/c", "property": "electric field gradients and quadrupole couplings", "method": {"name": "r²SCAN+U (U = 1 eV on Cr and 3 eV on W)", "program": "dft", "known_error": "In our tests on 74 crystals, none a known magnet or with a U, 83 quadrupole couplings lay typically 10% from the measured ones, but small ones can be far off, and in four salts with nearly degenerate d orbitals Fe's Mössbauer splittings were mostly 1.6 to 3 times too large."}, "notes": ["The gradients are for atoms at rest. Vzz is the tensor's principal value of largest size. A coupling is the size of eQVzz/h, for the isotope's tabulated quadrupole moment Q (Stone, IAEA, INDC(NDS)-0833, 2021). A site's number counts its element's sites in the structure's order.", "Spin–orbit coupling is left out, which can move the gradients at and beside W. In our tests it moved some heavy elements' by next to nothing, and Bi's in Bi₂Se₃ by over half.", "We haven't compared a gradient at W with measurement, so the known error doesn't cover it.", "The gradients are those of the magnetic state, whose order, uneven filling of the orbitals or slight distortion can give a site a gradient or an asymmetry that the structure's symmetry forbids. Where it makes a site's atoms differ, the largest is given. An NQR line leaves out the hyperfine field of that order, which would split it.", "The remaining notes are on the crystal's structure and ground state.", "In our tests on oxides, the gap in r²SCAN with a U missed measured ones by 0.5 eV on average, and was about as often too wide as too narrow.", "r²SCAN+U can choose the wrong magnetic order, or give one to a crystal that really has none."], "structure": {"cell": {"a": 9.236, "b": 11.37, "c": 4.888, "beta": 90.41}, "sites": [["Li", "4e", 0, 0.1541, 0.25], ["Cr", "4e", 0, 0.6749, 0.25], ["W", "8f", 0.2494, 0.4086, 0.2597], ["O", "8f", 0.1183, 0.3187, 0.085], ["O", "8f", 0.1228, 0.1955, 0.6048], ["O", "8f", 0.135, 0.4399, 0.5815], ["O", "8f", 0.1465, 0.0476, 0.051]], "relaxed_in": "r²SCAN+U (U = 1 eV on Cr and 3 eV on W)", "starting_structure": "a calculated one from the Materials Project"}, "values": {"sites": {"Li": {"Vzz_1e21_V_per_m2": -0.034, "asymmetry": 0.28, "Vzz_axis": "at 36° to its shortest bond (to O)", "isotope": "7Li", "quadrupole_coupling_size_MHz": 0.033, "highest_NQR_line_MHz": 0.017}, "Cr": {"Vzz_1e21_V_per_m2": -1.15, "asymmetry": 0.27, "isotope": "53Cr", "quadrupole_coupling_size_MHz": 4.16, "highest_NQR_line_MHz": 2.1}, "W": {"Vzz_1e21_V_per_m2": 23.7, "asymmetry": 0.22}, "O1": {"Vzz_1e21_V_per_m2": 2.76, "asymmetry": 0.47, "isotope": "17O", "quadrupole_coupling_size_MHz": 1.71, "highest_NQR_line_MHz": 0.492}, "O2": {"Vzz_1e21_V_per_m2": 3.49, "asymmetry": 0.28, "isotope": "17O", "quadrupole_coupling_size_MHz": 2.16, "highest_NQR_line_MHz": 0.638}, "O3": {"Vzz_1e21_V_per_m2": -5.32, "asymmetry": 0.72, "isotope": "17O", "quadrupole_coupling_size_MHz": 3.29, "highest_NQR_line_MHz": 0.912}, "O4": {"Vzz_1e21_V_per_m2": -3.37, "asymmetry": 0.52, "isotope": "17O", "quadrupole_coupling_size_MHz": 2.09, "highest_NQR_line_MHz": 0.597}}}, "ground_state": {"method": "r²SCAN+U", "program": "dft", "energy_above_hull_meV_per_atom": 0, "magnetic_order": "antiferromagnetic"}, "run_times": {"this_property": ["r²SCAN+U single point with electric field gradients (24 atoms, 168 k-points, spin-polarised): 50 s on 16 vCPUs (AMD EPYC)."]}}